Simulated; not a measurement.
{"formula": "NiAgSn6", "space_group": "R-3", "property": "optical response and colour of a metal", "method": {"name": "r²SCAN", "program": "dft", "known_error": "In our tests on 21 metals, its reflectance near 633 nm missed the measured one by 4 percentage points in the median, but by 19 to 28 in copper, TiN and AuAl₂, and in an earlier test by 38 in VN."}, "notes": ["The spectrum is that of independent particles, without local fields or spin–orbit coupling. The free electrons' damping isn't calculated, but taken as 0.1 eV. The transitions between bands are smeared by 0.1 eV, and their lifetimes, which would smooth peaks and dips, are left out.", "A reflectance is a flat surface's at normal incidence, and the colour is that of its mirror reflection in daylight. They and ε are means over polarisations. The film is free-standing and has that mean ε, and the sunlight is AM1.5G. The sphere is far smaller than the wavelength, and a value for a range is a mean over photon energy.", "The lowest plasmon is taken as the first energy at which ε₁ rises through zero with an ε₂ under 2, or under 5 if that zero is sharp. The strongest peak of energy loss can lie far higher. Over 8 eV ε₁ often grazes zero, so the plasmon can be many eV wide, and another zero could have counted. Its energy hasn't been tested against measurement.", "The remaining notes are on the crystal's structure and ground state.", "r²SCAN puts grey tin, the reference for Sn, about 0.1 eV per atom too far below white tin, the metal (against the real difference in Mehl et al., arXiv:2010.07168). So a metal's formation energy can be about 0.1 eV too high for each Sn atom, as our fit to measured intermetallics also finds, with a wide scatter. That changes its energy above the hull only where elemental Sn is a competing phase."], "values": {"unscreened_plasma_energy_of_free_electrons_eV": 5.49, "least_unscreened_plasma_energy_over_polarisations_eV": 5.21, "polarisation_of_plasmon_and_onset": "along c", "lowest_plasmon_eV": 13.03, "interband_onset_eV": null, "reflectance_percent": {"450 nm": 77, "550 nm": 78, "633 nm": 79, "650 nm": 79}, "permittivity_at_633_nm": {"ε1": -28, "ε2": 28}, "interband_ε2": {"0.5 eV": 130, "0.75 eV": 93, "1 eV": 86, "1.25 eV": 69, "1.5 eV": 52, "2 eV": 27, "3 eV": 11, "5 eV": 3.1}, "plasmonic_quality_−ε1/ε2_at_633_nm": 0.98, "colour_CIELAB": {"L*": 91, "a*": 0, "b*": 1, "C*": 1}, "sunlight_absorbed_by_an_opaque_piece_percent": 21, "daylight_through_a_10_nm_film_percent": 13, "width_of_hyperbolic_range_eV": 0.0, "absorption_of_a_small_sphere_in_water_um2_per_um3": {"400 to 700 nm": 7.9, "700 to 1350 nm": 1.9}, "mean_interband_ε2_from_800_to_2500_nm": 83}, "structure": {"cell": {"a": 6.465, "c": 16.04}, "sites": [["Ni", "3a", 0, 0, 0], ["Ag", "3b", 0, 0, 0.5], ["Sn", "18f", 0.0334, 0.4053, 0.4137]], "relaxed_in": "r²SCAN", "starting_structure": "a calculated one from the Alexandria database"}, "ground_state": {"method": "r²SCAN", "program": "dft", "energy_above_hull_meV_per_atom": 153, "magnetic_order": "none"}, "notes_on_the_results": {"notes": ["The free electrons' plasma energy is 5.49 eV (5.2 across c and 6.0 along c). The plasmon is given for light polarised along c, where the crystal conducts best. With the transitions between bands, the lowest plasmon lies at 13.03 eV, where that polarisation's ε₁ rises through zero and ε₂, with the free electrons' part, is 0.54.", "For light polarised along c, the ε₂ of the transitions between bands is already over 1 at 0.3 eV, the lowest energy that is looked at, so no onset is given. A clear window, in which it stays under 1 just above the plasmon, is looked for only where the plasmon lies under 5 eV.", "The absorption of a small sphere of it in water has no strong, clear peak between 0.5 and 5 eV, but rises to 128 μm² per μm³ by 5 eV. The sphere's plasmon needs ε₁ near −3.5 and a small ε₂."]}, "run_times": {"this_property": ["r²SCAN single point with independent-particle optics (8 atoms, 7×7×7 k-mesh, 123 bands, k·p interpolation between the k-points): 2.9 min on 4 vCPUs (Intel Xeon)."]}}